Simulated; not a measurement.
{"formula": "Cd2Sn2SbAs3", "space_group": "C2", "property": "electronic permittivity and Born charges", "method": {"name": "HSE06 perturbation theory, with the ions held, on the structure from r²SCAN+rVV10", "program": "dft", "known_error": "In our tests of HSE06 on 19 crystals without moments, the electronic permittivity was typically 2% from the measured one, and at worst 35% too low."}, "notes": ["HSE06, or a U, can also open a gap in a crystal that is really a metal, and an insulator's response then doesn't apply to it.", "The structure's stability wasn't tested in HSE06.", "The remaining notes are on the crystal's structure and ground state.", "The ground state's two gaps alone don't show whether spin–orbit coupling has inverted the bands."], "caution": "Some of these results are doubtful; see the notes after them.", "values": {"electronic_permittivity": null, "refractive_index": null, "principal_refractive_indices": null, "birefringence": null, "reflectance_below_the_gap": null, "electronic_polarisability_Å3_per_formula_unit": null, "electronic_permittivity_tensor": null, "born_charges_e": null}, "structure": {"cell": {"a": 13.642, "b": 6.202, "c": 6.239, "beta": 116.67}, "sites": [["Cd", "4c", 0.1316, 0, 0.8689], ["Sn", "4c", 0.1278, 0.4765, 0.3875], ["Sb", "2a", 0, 0.7406, 0], ["As", "2b", 0, 0.2362, 0.5], ["As", "4c", 0.2498, 0.7349, 0.7432]], "relaxed_in": "r²SCAN+rVV10", "starting_structure": "a calculated one from the Open Quantum Materials Database"}, "ground_state": {"method": "r²SCAN+rVV10", "program": "dft", "energy_above_hull_meV_per_atom": 11, "magnetic_order": "none"}, "notes_on_the_results": {"notes": ["The numbers that follow are only as calculated, and are too unsure to count as results. The response to a field didn't converge with the k-points of our usual mesh, and no finer one was run. In HSE06 the least direct gap is under our limit of 0.3 eV, below which the response to a field may not be converged.", "Electronic permittivity ε∞, with the ions held: 12.65 along b, and from 12.29 to 14.99 in the plane of a and c, with a mean of 13.31. Well below the gap and above the vibrations, the mean gives a refractive index of 3.648, and the birefringence is 0.365.", "Born charges in e, as means over directions: Cd +2.46, Sn +2.13 (principal values +1.93, +2.18 and +2.29), Sb −1.88 (principal values −2.53, −1.67 and −1.44), As1 −2.56 (principal values −3.21, −2.30 and −2.17), As2 −2.37 (principal values −2.73, −2.50 and −1.86).", "The crystal has no gap in r²SCAN+rVV10, and a separate run found one of 0.18 eV in HSE06. Band gap in HSE06, with spin–orbit coupling: 0.06 eV, against 0.18 eV without it.", "Where the gap without exact exchange is narrow or closed, as it is here, HSE06's electronic permittivity can be far off.", "The remaining notes are on the crystal's structure and ground state.", "The ground state's bands, in r²SCAN+rVV10, touch or overlap only slightly, and that functional can close a real gap."]}, "run_times": {"this_property": ["HSE06 single point (8 atoms, 32 k-points): 24 s on 16 vCPUs (AMD EPYC).", "HSE06 DFPT permittivity and Born charges with their ground state (8 atoms, 32 k-points): 22 min on 16 vCPUs (AMD EPYC).", "Together these used 6.0 vCPU-hours."]}}